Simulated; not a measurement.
{"series": "Crystals of M(NMe3)H3 (NMe3 is CN(C)C)", "what_changes": "the metal M, or the crystal's form", "about": "These values are gathered from the members' own records, and the series may have further members that aren't given here. A pair of members is compared in the methods that have both. The methods disagree on it if two put it in opposite orders, each by more than any stated margin, and it's otherwise too close to tell if one is within that margin. Signs are counted likewise. A percentage is null where the mean size is within the margin. Agreement between methods doesn't show that they're right.", "quantities": [{"quantity": "the static energy of sublimation, in kJ/mol", "methods_and_checks": ["Plane-wave PAW DFT in VASP 6.6.1, at 520 eV, without spin–orbit coupling. rev-vdW-DF2 relaxed the crystal, with its cell and in its starting symmetry unless a mode at Γ proved clearly unstable, and the free molecule. r²SCAN-D4, r²SCAN+rVV10 and, in all but the dearest crystals, PBE0-D4 are single points on those structures. The compound is taken to stay this crystal and to evaporate whole: melting, other crystal forms, the loss of a ligand and decomposition weren't calculated, so a value doesn't show that it can be sublimed. In a check against measurements, rev-vdW-DF2 met our marks for enthalpies and temperatures, but missed our mark for changes between like compounds. They're mostly halides, carbonyls, cyclopentadienyls and β-diketonates, with no amide or alkoxide. Some vibrations, single points and gases' shapes were redone after its first scores. On 69 measured crystals the enthalpy's mean error was 13% in rev-vdW-DF2, 13% in r²SCAN-D4, 19% in r²SCAN+rVV10 and 11% in PBE0-D4, with biases of +8%, +3%, +17% and +3%. Part of that is the measurements', as two of one compound differ by 13% on average, in the 39 that have several. In rev-vdW-DF2 the change between 92 like pairs was off by 14 kJ/mol (81% of its mean size), with the right sign in 40 of the 53 changes of 10 kJ/mol or more. On 29, the kelvins at which a measured pressure is reached were off by 8%, 12%, 8% and 12%, in that order of methods, and the pressures by a mean 1.0, 1.6, 1.0 and 1.7 powers of ten. For the 16 metal-organics, hypothetical packings included, log10 of the calculated pressure over the measured one averaged +1.2, +1.9, +0.1 and +2.4, and 9 M(acac)3's entropies of sublimation were 12 to 20% too high, which r²SCAN+rVV10's high enthalpies offset. Hypothetical packings were off by 24% in 25 enthalpies and 15% in 6 temperatures, in rev-vdW-DF2. The worst temperature, ZrBr4's, was off by -44%."], "members": [{"member": "Al(NMe3)H3 in R3m, hypothetical, packed as its analogue in COD 7027051", "note": "The crystal has an imaginary mode, of 50i cm⁻¹, so the entropy is less sure, and a lower structure may lie near.", "rev-vdW-DF2": 71.8, "r²SCAN-D4": 66.0, "r²SCAN+rVV10": 71.4, "PBE0-D4": 65.3}, {"member": "Ga(NMe3)H3 in R3m, COD 7027051", "rev-vdW-DF2": 66.0, "r²SCAN-D4": 64.5, "r²SCAN+rVV10": 68.5, "PBE0-D4": 67.6}], "agreement": {"margin": 2.0, "all methods": {"on_each_member's_sign": {"agree": 2, "disagree": 0}, "on_each_pair's_order": {"agree": 0, "disagree": 1}}, "r²SCAN-D4 against rev-vdW-DF2": {"on_each_member's_sign": {"agree": 2, "disagree": 0}, "on_each_pair's_order": {"agree": 0, "disagree": 0, "too_close_to_tell": 1}, "mean_difference": -3.65, "mean_absolute_difference_as_percent_of_the_mean_size": 5.3, "mean_absolute_difference_in_changes_between_members_as_percent_of_their_mean_size": 74.1}, "r²SCAN+rVV10 against rev-vdW-DF2": {"on_each_member's_sign": {"agree": 2, "disagree": 0}, "on_each_pair's_order": {"agree": 1, "disagree": 0}, "mean_difference": 1.05, "mean_absolute_difference_as_percent_of_the_mean_size": 2.1, "mean_absolute_difference_in_changes_between_members_as_percent_of_their_mean_size": 50.0}, "PBE0-D4 against rev-vdW-DF2": {"on_each_member's_sign": {"agree": 2, "disagree": 0}, "on_each_pair's_order": {"agree": 0, "disagree": 1}, "mean_difference": -2.45, "mean_absolute_difference_as_percent_of_the_mean_size": 5.9, "mean_absolute_difference_in_changes_between_members_as_percent_of_their_mean_size": 139.7}}}, {"quantity": "the temperature at which the crystal's vapour pressure is 133 Pa, in K", "methods_and_checks": ["Plane-wave PAW DFT in VASP 6.6.1, at 520 eV, without spin–orbit coupling. rev-vdW-DF2 relaxed the crystal, with its cell and in its starting symmetry unless a mode at Γ proved clearly unstable, and the free molecule. r²SCAN-D4, r²SCAN+rVV10 and, in all but the dearest crystals, PBE0-D4 are single points on those structures. The compound is taken to stay this crystal and to evaporate whole: melting, other crystal forms, the loss of a ligand and decomposition weren't calculated, so a value doesn't show that it can be sublimed. Every method shares rev-vdW-DF2's harmonic vibrations. The crystal has no thermal expansion or disorder, which overstates the entropy of sublimation and the pressure. The gas is ideal, with one conformer and any mirror image. Above its melting point the real pressure is the liquid's, which is lower. In a check against measurements, rev-vdW-DF2 met our marks for enthalpies and temperatures, but missed our mark for changes between like compounds. They're mostly halides, carbonyls, cyclopentadienyls and β-diketonates, with no amide or alkoxide. Some vibrations, single points and gases' shapes were redone after its first scores. On 69 measured crystals the enthalpy's mean error was 13% in rev-vdW-DF2, 13% in r²SCAN-D4, 19% in r²SCAN+rVV10 and 11% in PBE0-D4, with biases of +8%, +3%, +17% and +3%. Part of that is the measurements', as two of one compound differ by 13% on average, in the 39 that have several. In rev-vdW-DF2 the change between 92 like pairs was off by 14 kJ/mol (81% of its mean size), with the right sign in 40 of the 53 changes of 10 kJ/mol or more. On 29, the kelvins at which a measured pressure is reached were off by 8%, 12%, 8% and 12%, in that order of methods, and the pressures by a mean 1.0, 1.6, 1.0 and 1.7 powers of ten. For the 16 metal-organics, hypothetical packings included, log10 of the calculated pressure over the measured one averaged +1.2, +1.9, +0.1 and +2.4, and 9 M(acac)3's entropies of sublimation were 12 to 20% too high, which r²SCAN+rVV10's high enthalpies offset. Hypothetical packings were off by 24% in 25 enthalpies and 15% in 6 temperatures, in rev-vdW-DF2. The worst temperature, ZrBr4's, was off by -44%."], "members": [{"member": "Al(NMe3)H3 in R3m, hypothetical, packed as its analogue in COD 7027051", "note": "The crystal has an imaginary mode, of 50i cm⁻¹, so the entropy is less sure, and a lower structure may lie near.", "rev-vdW-DF2": 330.0, "r²SCAN-D4": 302.0, "r²SCAN+rVV10": 329.0, "PBE0-D4": 299.0}, {"member": "Ga(NMe3)H3 in R3m, COD 7027051", "rev-vdW-DF2": 278.0, "r²SCAN-D4": 271.0, "r²SCAN+rVV10": 289.0, "PBE0-D4": 285.0}], "agreement": {"margin": 5.0, "all methods": {"on_each_member's_sign": {"agree": 2, "disagree": 0}, "on_each_pair's_order": {"agree": 1, "disagree": 0}}, "r²SCAN-D4 against rev-vdW-DF2": {"on_each_member's_sign": {"agree": 2, "disagree": 0}, "on_each_pair's_order": {"agree": 1, "disagree": 0}, "mean_difference": -17.5, "mean_absolute_difference_as_percent_of_the_mean_size": 5.8, "mean_absolute_difference_in_changes_between_members_as_percent_of_their_mean_size": 40.4}, "r²SCAN+rVV10 against rev-vdW-DF2": {"on_each_member's_sign": {"agree": 2, "disagree": 0}, "on_each_pair's_order": {"agree": 1, "disagree": 0}, "mean_difference": 5.0, "mean_absolute_difference_as_percent_of_the_mean_size": 2.0, "mean_absolute_difference_in_changes_between_members_as_percent_of_their_mean_size": 23.1}, "PBE0-D4 against rev-vdW-DF2": {"on_each_member's_sign": {"agree": 2, "disagree": 0}, "on_each_pair's_order": {"agree": 1, "disagree": 0}, "mean_difference": -12.0, "mean_absolute_difference_as_percent_of_the_mean_size": 6.2, "mean_absolute_difference_in_changes_between_members_as_percent_of_their_mean_size": 73.1}}}]}